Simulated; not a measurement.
{"formula": "BaS3O9", "space_group": "P2_1", "property": "band gap under pressure", "method": {"name": "r²SCAN, from cells of slightly less and more volume with the shape and atoms relaxed, at 0 K", "program": "dft", "known_error": "In our tests of r²SCAN on nine mostly stiff crystals without moments, the gap's dE/d ln V was on average 1.0 eV from the measured one and its dE/dP 7 meV per GPa, though a soft crystal's error per GPa can be many times that."}, "notes": ["The remaining notes are on the crystal's structure and ground state.", "The gap in r²SCAN is typically 20 to 30% too narrow, by our tests."], "caution": "The crystal's structure or ground state is in some doubt; see the notes after the results.", "values": {"gap_slope_with_pressure_meV_per_GPa": 59.3, "gap_slope_with_log_volume_eV": -1.59, "least_direct_gap_slope_with_log_volume_eV": -1.64, "hydrostatic_bulk_modulus_GPa": 26.9}, "structure": {"cell": {"a": 8.088, "b": 7.867, "c": 7.592, "beta": 121.82}, "sites": [["Ba", "2a", 0.2745, 0, 0.3227], ["S", "2a", 0.1066, 0.136, 0.7299], ["S", "2a", 0.2145, 0.5145, 0.2502], ["S", "2a", 0.3748, 0.5221, 0.8743], ["O", "2a", 0.0718, 0.4971, 0.3401], ["O", "2a", 0.0903, 0.5546, 0.0325], ["O", "2a", 0.0181, 0.3013, 0.7036], ["O", "2a", 0.3081, 0.6905, 0.795], ["O", "2a", 0.166, 0.0966, 0.5864], ["O", "2a", 0.2503, 0.0945, 0.944], ["O", "2a", 0.3083, 0.3498, 0.2993], ["O", "2a", 0.3533, 0.6497, 0.3688], ["O", "2a", 0.4278, 0.4149, 0.7565]], "relaxed_in": "r²SCAN", "starting_structure": "a calculated one from the Alexandria database"}, "ground_state": {"method": "r²SCAN", "program": "dft", "energy_above_hull_meV_per_atom": 3, "band_gap_eV": 3.41, "magnetic_order": "none"}, "notes_on_the_results": {"notes": ["With 2% less and more volume (steps of 0.02 in ln V), and the shape and atoms relaxed, the pressure changes by +0.57 and −0.51 GPa, which is a bulk modulus of 26.9 GPa. Each 1% of volume changes a by 0.23%, b by 0.34% and c by 0.44%, and the angles too.", "The r²SCAN gap changes by +31 meV when squeezed and by −33 meV when stretched, so dE/d ln V is −1.59 eV and dE/dP is 59.3 meV per GPa.", "The least direct gap changes by +32 meV when squeezed and by −34 meV when stretched, so its dE/d ln V is −1.64 eV and its dE/dP is 61.1 meV per GPa.", "The remaining notes are on the crystal's structure and ground state.", "The crystal's relaxation moved far from the starting structure."]}, "run_times": {"this_property": ["r²SCAN relaxation in a fixed cell, 9 runs (26 atoms, 90 k-points): from 35 s (4 steps) to 1.9 min (11 steps) on 16 vCPUs (AMD EPYC), summing to 9.6 min.", "r²SCAN single point with band energies, 3 runs (26 atoms, 3×3×3 k-mesh, bands at 37 k-points): 13 to 15 s each on 16 vCPUs (AMD EPYC), summing to 43 s.", "Together these used 2.8 vCPU-hours."]}}